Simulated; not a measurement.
{"formula": "AsPSe4", "space_group": "C2/c", "property": "refractive index and optical absorption", "method": {"name": "r²SCAN+rVV10 by independent particles, moved to HSE06's gap, without excitons, local fields, phonons or spin–orbit coupling", "program": "dft", "known_error": "In our tests on 54 crystals with direct gaps over 1.2 eV, it missed the refractive index measured below the gap by 3% on average, while Abbe numbers were about a quarter too high, and absorption near the edge was often only half the measured."}, "notes": ["Local fields would lower the index and the absorption most for light polarised perpendicular to its chains.", "The onsets share the error of HSE06's gap. In our tests on 150 semiconductors to which it gave 1 to 4 eV, HSE06 missed the measured gap by 0.3 eV on average, and was up to about 1 eV too narrow in ionic ones.", "Coordinates of k are in the reciprocal axes of the conventional cell."], "caution": "The crystal's structure or ground state is in some doubt; see the notes after the results.", "values": {"refractive_index_at_long_wavelengths": 2.91, "electronic_permittivity": 8.49, "refractive_index_at_589_nm": 3.75, "refractive_index_at_589_nm_by_polarisation": {"along b": 3.0, "at 8° from c": 3.55, "nearly perpendicular to the bc plane": 4.56}, "birefringence_at_long_wavelengths": 0.826, "birefringence_at_589_nm": 1.565, "abbe_number": null, "onset_of_direct_absorption_at_1_per_μm_eV": 1.82, "onset_above_band_gap_eV": 0.37, "onset_of_direct_absorption_at_10_per_μm_eV": 1.92, "direct_absorption_at_589_nm_per_μm": 17, "efficiency_of_an_ideal_solar_cell_0.5_μm_thick_by_direct_absorption_percent": 20.4}, "structure": {"cell": {"a": 6.422, "b": 12.097, "c": 9.537, "beta": 107.27}, "sites": [["As", "4e", 0, 0.1365, 0.25], ["P", "4e", 0, 0.6035, 0.25], ["Se", "8f", 0.0854, 0.3051, 0.5772], ["Se", "8f", 0.2047, -0.001, 0.1528]], "relaxed_in": "r²SCAN+rVV10", "starting_structure": "a calculated one from the Alexandria database"}, "ground_state": {"method": "r²SCAN+rVV10", "program": "dft", "energy_above_hull_meV_per_atom": 112, "magnetic_order": "none"}, "notes_on_the_results": {"notes": ["Every transition is moved up by 0.45 eV, which makes the least direct gap 1.75 eV, as in HSE06. The band gap in HSE06 is 1.45 eV, and without phonons nothing is absorbed between the two.", "The transition across r²SCAN+rVV10's least direct gap, at a point near k = (0.31, 0, −0.4), is weak: its Kane energy 2|p|²/m is 0.09 eV, as a mean over polarisations. The first transition at that point whose mean Kane energy is 1 eV or more lies 1.14 eV higher.", "Some polarisation reaches 1 per μm at 1.80 eV, and at 1.92 eV all of them do, a spread of 0.12 eV. The first polarisation lies along b and the last at 27° from c, 90° apart.", "Up to 9 eV, the mean ε₂, smoothed by 0.1 eV, has peaks of 7.2 at 2.3 eV, 9.2 at 3.5 eV, 8.9 at 4.2 eV and 6.7 at 6.9 eV.", "Light of 589 nm lies above the direct gap, so the index there is the real part of a complex one, which we haven't tested and which can change fast with the wavelength. The mean index doesn't rise from 656 nm to 486, where it is 3.95 and 3.23, so it has no Abbe number.", "Sunlight (AM1.5G) offers 30.8 mA/cm² above the band gap of 1.45 eV, of which a film 500 nm thick on a mirror, with no reflection at its front, absorbs 19.4 by direct transitions. With only the radiative loss of a perfect absorber with that gap, a film's efficiency would be 20.4%. With so indirect a gap a real film also absorbs with a phonon's help, as silicon does, and could be far more efficient.", "The remaining notes are on the crystal's structure and ground state.", "At its size, the gap in r²SCAN+rVV10 is typically 20 to 40% too narrow, by our tests, and can be under half the real one."]}, "run_times": {"this_property": ["HSE06 single point with band energies (12 atoms, 45 k-points, bands at 12 k-points): 33 s on 16 vCPUs (AMD EPYC).", "r²SCAN+rVV10 single point with independent-particle optics (12 atoms, 45 k-points, 147 bands, k·p interpolation between the k-points): 69 s on 4 vCPUs (AMD EPYC).", "r²SCAN+rVV10 single point with independent-particle optics (12 atoms, 45 k-points, 1 k-point for the optics, 20 empty bands): 37 s on 4 vCPUs (AMD EPYC).", "Together these used 16 vCPU-minutes."]}}